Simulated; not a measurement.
{"formula": "CaSO4", "space_group": "Cmcm", "property": "point defect", "of": {"defect": "interstitial Cu"}, "method": {"name": "r²SCAN supercell at one k-point, searched from several starting structures in PBEsol, relaxed in VASP, given its energies by single points in our DFT code, corrected for its size, and set against HSE06's band edges", "program": "VASP 6.6.1 for the supercells' structures, with our DFT code for their energies, our DFT code for the band edges and the permittivity, and pydefect 0.10.1 for the correction", "known_error": "This sort of defect wasn't checked systematically, but donors' levels deeper than 0.1 eV were 0.4 eV from measured ones on average, and anion vacancies' 0.6 eV; formation energies were 0.5 eV off for Schottky and Frenkel pairs, nearly all in halides, and a like calculation of neutral oxygen vacancies was 0.8 eV off. All those tests but the oxygen vacancies' had VASP's energies for the supercells, and not our DFT code's. The cells weren't relaxed again in our DFT code, which would usually change the energies only slightly. A capture's relaxation and emission peak are more sensitive to that."}, "notes": ["Charges from +3 to −3 were calculated, in a supercell of 72 atoms whose images lie 9.9 Å apart. There, at one mean-value k-point, away from Γ, VASP relaxed 16 defect structures with PBEsol, and then, with r²SCAN, the best at each charge that the defect held. A relaxation stops, often at its first step in the second functional, once it is predicted to gain under 4 meV more in the first or 8 meV in the second, and that gain is counted. One that runs out of steps may have up to 50 meV left. The size correction (after Kumagai and Oba) uses a static permittivity of 5.8 to 7.3 by axis.", "Where Cu has a partly filled d or f shell, its levels are less sure, since r²SCAN misplaces such a shell.", "A charge more negative than −1 would be unusual for this defect, and isn't counted. Its last electrons may be trapped on the host's atoms beside it. Whether a charge more negative than −1 is stable isn't known, since that turns on an energy that this method can't give.", "The remaining notes are on the crystal's structure and ground state.", "The gap in r²SCAN is typically 20 to 30% too narrow, by our tests."], "caution": "Some of these results are doubtful; see the notes after them.", "values": {"host_band_gap_eV": 8.09, "stable_charges": [2, 1, -1], "further_charges_may_be_stable": true, "transition_levels": [{"charges": "+2/+1", "above_valence_band_eV": 1.57, "below_conduction_band_eV": 6.52}, {"charges": "+1/-1", "above_valence_band_eV": 5.49, "below_conduction_band_eV": 2.61}], "formation_energy_with_fermi_level_at_valence_band_top_eV": {"+3": -2.0, "+2": -2.55, "+1": -0.98, "0": 4.99, "-1": 9.99}, "formation_energy_with_fermi_level_in_mid_gap_eV": 3.07, "growth_for_these_energies": {"favours_the_defect": "most", "chemical_potentials_from_elements_at_0_K_eV": {"Cu": 0.0}, "in_equilibrium_with": ["elemental Cu"]}, "unpaired_electrons": {"+2": 1, "+1": 0, "-1": 0}, "capture_of_a_carrier": {"charge_before": -1, "captures": "hole", "zero_phonon_line_eV": 5.0, "relaxation_energy_eV": null, "mean_phonon_energy_meV": null, "huang_rhys_factor": null, "classical_barrier_to_nonradiative_capture_eV": null, "emission_peak_if_radiative_eV": null, "emission_width_at_300_K_eV": null}}, "structure": {"cell": {"a": 7.005, "b": 6.203, "c": 7.011}, "sites": [["Ca", "4c", 0, 0.1495, 0.25], ["S", "4c", 0, 0.6531, 0.25], ["O", "8f", 0, 0.2036, 0.5813], ["O", "8g", 0.1702, 0.512, 0.25]], "relaxed_in": "r²SCAN", "starting_structure": "a measured one from the Crystallography Open Database"}, "ground_state": {"method": "r²SCAN", "program": "our DFT code", "energy_above_hull_meV_per_atom": 0, "magnetic_order": "none"}, "notes_on_the_results": {"notes": ["Aligned by the mean electrostatic potential, HSE06's valence-band top lies 0.83 eV below r²SCAN's, and its conduction-band bottom 0.36 eV above r²SCAN's, whose gap is 6.90 eV with the supercell's settings. Unless it is said below, a deep level stays put while those edges move, so its depth changes by that edge's shift.", "The formation energies and levels are from single points in our DFT code with r²SCAN, at the same k-point, on the structures that VASP relaxed: the perfect cell's and the defect's at charges of +3, +2, +1, 0, −1, −2 and −3. The elements' energies are our DFT code's too, as the chemical potentials are. The structures, the spins, the orbitals that decide which states count and the relaxation that follows a capture are VASP's. So are r²SCAN's own gap and band edges above, and the energy by which the perfect crystal traps a carrier, which therefore compares only roughly with the energies here.", "The level (+1/−1) takes more than one electron at once (negative U), and there the charge 0 lies 0.48 eV higher.", "At a charge of +1, it has 4 O at 1.95 to 2.15 Å. At a charge of +2, with one unpaired electron and 65% of the atoms' spin on one Cu, it has 5 O at 1.92 to 2.22 Å. At a charge of −1, it has 2 O at 2.01 to 2.03 Å and 1 S at 2.10 Å, and one Ca atom has moved 0.7 Å towards it. At a charge of −3, it has 2 O at 1.84 to 2.13 Å and 1 S at 2.06 Å, and 2 O atoms have moved 1.0 to 1.3 Å off their sites.", "At a charge of +3 it or the atoms near it can rearrange, but the best such structure that was found misses being stable by 0.55 eV where it comes nearest: it has 6 O at 1.87 to 2.27 Å.", "At a charge of −1 the defect can capture a hole from the valence-band top, which frees 5.00 eV. The energy that the atoms then give to phonons is too sensitive to the small forces that were left on the initial structure, so it isn't given, and nor is what follows from it. Any error in HSE06's gap passes into these energies. This capture is at the level (0/−1), 5.00 eV above the valence-band top and 3.09 eV below the conduction-band bottom. That isn't among the levels above, since the state at a charge of 0 misses being stable by 0.48 eV where it comes nearest. In that state, with one unpaired electron and 79% of the atoms' spin on one O, one S and one Cu, it has 2 O at 1.88 to 1.96 Å. The hole is taken from its band's edge, though by this method it first traps itself in this crystal, by 0.80 eV, which would lower the zero-phonon line by as much.", "These numbers aren't settled, and are only for information. With the Fermi level at the valence-band top, the formation energy came out at 16.26 eV at a charge of −2 and 21.75 eV at −3. Counted from the valence-band top, the runs put the level (−1/−3) at 5.88 eV.", "With the Fermi level less than 1.28 eV above the valence-band top its energy is below zero, so it would form until it had pushed the Fermi level back.", "The size correction reaches 2.8 eV, so the energy at a charge of +3 and +2 is less sure. Each charge's spin was chosen in PBEsol, at a k-point that splits degenerate levels, so a higher one may be the true one. Only its likeliest places were calculated, so a lower one may have been missed. Only the nearest neighbours are listed, so longer bonds may be left out. HSE06 often makes so wide a gap too narrow, by a few tenths of an eV or, in the widest, by over 2 eV, so levels may lie further from one edge or both than is given, and one just inside the true gap may be missed. The edges' error also passes into the formation energies of charged states, and of those with a shallow or localised carrier."]}, "run_times": {"this_property": ["Our DFT code, r²SCAN single point, 9 runs: from 7 s (12 atoms, 72 k-points) to 86 s (73 atoms, 1 k-point, spin-polarised) on 4 vCPUs, summing to 8.8 min.", "Our DFT code, HSE06 single point (12 atoms, 32 k-points): 12 s on 16 vCPUs (AMD EPYC).", "Our DFT code, r²SCAN single point with band energies (12 atoms, 108 k-points, bands at 4 k-points): 8 s on 4 vCPUs (AMD EPYC).", "Our DFT code, r²SCAN DFPT Γ-point phonons, permittivity and Born charges with their ground state (12 atoms, 72 k-points, further k-points of its own for the field's response): 16 s on 16 vCPUs (AMD EPYC).", "pydefect, finite-size charge corrections, 21 runs: 2 to 4 s each on 4 vCPUs, summing to 50 s.", "Its runs, timed or not, include those on the perfect crystal, and any on an element, but not those behind its hull of competing phases."]}}